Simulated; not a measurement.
{"series": "Liners between two crystals of Al3Nb(112)", "what_changes": "the liner, which is one sheet, a film of about 1 nm, or a few such films", "about": "These values are gathered from the members' own records, and the series may have further members that aren't given here. A pair of members is compared in the methods that have both. The methods disagree on it if two put it in opposite orders, each by more than any stated margin, and it's otherwise too close to tell if one is within that margin. Signs are counted likewise. A percentage is null where the mean size is within the margin. Agreement between methods doesn't show that they're right.", "quantities": [{"quantity": "the specific resistance at 300 K, in fΩ m²", "methods_and_checks": ["Landauer transmission at zero bias between perfect leads, by plane-wave DFT, with every method on one structure. The value is 1/G − (1/G₁ + 1/G₂)/2, where G₁ and G₂ are the ballistic conductances of the two leads alone. This method missed its lab check. On sharp joins of 27 pairs of elemental metals, the main method differed from the resistances measured in cold, mostly sputtered multilayers by a factor of 1.8 on average, with 16 too high, and several off by over threefold. A magnet counted by a quarter of the sum of its two spins' resistances. Without the 4 pairs that mix most in those samples the mean factor was 1.6. Where two pairs' measurements differ by over 75%, it ordered them rightly 83% of the time. Through a layer of h-BN it was many orders of magnitude under the one measurement, whose transferred sheet may not have been in clean contact. We found no usable measurement for a conducting liner, a residue or a compound's join."], "members": [{"member": "4 atomic planes of Ru(0001)", "note": "3:13:3 cells of Al3Nb:Ru:Al3Nb, with their closest rows 19° apart and strains of up to 2.7%. In r²SCAN, PBEsol and LAK: a crystal has few channels. ", "r²SCAN": 10.1, "PBEsol": 9.5, "LAK": 11.5}, {"member": "7 atomic planes of N-terminated TiN(111)", "note": "3:10:3 cells of Al3Nb:TiN:Al3Nb, with their closest rows of metal atoms 28° apart and strains of up to 3.1%. In r²SCAN, PBEsol and LAK: a crystal has few channels. Other forms, in r²SCAN: 15.7 (0.04 J/m² higher).", "r²SCAN": 22.6, "PBEsol": 20.7, "LAK": 21.8}, {"member": "7 atomic planes of Ta-terminated rock-salt TaN(111)", "note": "3:10:3 cells of Al3Nb:TaN:Al3Nb, with their closest rows of metal atoms 28° apart and strains of up to 1.4%. In r²SCAN, PBEsol and LAK: a crystal has few channels. These values are for the TaN's ideal Ta face. The lowest form that we found with N moved out from beneath such a face (4 N at the lower face and 4 N at the upper face, where each plane has 10 sites) is 1.09 J/m² lower in r²SCAN (14% of the two interfaces' summed works). Its resistance in fΩ m² is 23.9 in r²SCAN, 20.7 in PBEsol and 26.1 in LAK.", "r²SCAN": 19.0, "PBEsol": 17.0, "LAK": 19.6}], "agreement": {"margin": 0.02, "all methods": {"on_each_member's_sign": {"agree": 3, "disagree": 0}, "on_each_pair's_order": {"agree": 3, "disagree": 0}}, "PBEsol against r²SCAN": {"on_each_member's_sign": {"agree": 3, "disagree": 0}, "on_each_pair's_order": {"agree": 3, "disagree": 0}, "mean_difference": -1.5, "mean_absolute_difference_as_percent_of_the_mean_size": 8.7, "mean_absolute_difference_in_changes_between_members_as_percent_of_their_mean_size": 11.2}, "LAK against r²SCAN": {"on_each_member's_sign": {"agree": 3, "disagree": 0}, "on_each_pair's_order": {"agree": 3, "disagree": 0}, "mean_difference": 0.4, "mean_absolute_difference_as_percent_of_the_mean_size": 5.4, "mean_absolute_difference_in_changes_between_members_as_percent_of_their_mean_size": 17.6}}}, {"quantity": "the work of adhesion (the least, where several interfaces were parted), in J/m²", "methods_and_checks": ["Plane-wave DFT, at 0 K, with the other methods as single points. Works of adhesion missed our lab check, on 12 similar pairs, nearly all with Cu. Clean cells at 0 K differed from the measurements, most of which were made hot, by 99% of their size on average (10 too high)."], "members": [{"member": "4 atomic planes of Ru(0001)", "note": "3:13:3 cells of Al3Nb:Ru:Al3Nb, with their closest rows 19° apart and strains of up to 2.7%.", "r²SCAN": 4.0, "PBEsol": 4.24, "RPBE": 3.4}, {"member": "7 atomic planes of N-terminated TiN(111)", "note": "3:10:3 cells of Al3Nb:TiN:Al3Nb, with their closest rows of metal atoms 28° apart and strains of up to 3.1%.", "r²SCAN": 3.11, "PBEsol": 3.69, "RPBE": 2.49}, {"member": "7 atomic planes of Ta-terminated rock-salt TaN(111)", "note": "3:10:3 cells of Al3Nb:TaN:Al3Nb, with their closest rows of metal atoms 28° apart and strains of up to 1.4%. These values are for the TaN's ideal Ta face. The lowest form that we found with N moved out from beneath such a face (4 N at the lower face and 4 N at the upper face, where each plane has 10 sites) is 1.09 J/m² lower in r²SCAN (14% of the two interfaces' summed works). Parting that form where it has such N takes 2.70 and 2.75 J/m² in r²SCAN, counted to bare TaN that keeps the moved N, and not to the ideal bare face, which mostly lies higher.", "r²SCAN": 4.01, "PBEsol": 4.18, "RPBE": 3.49}], "agreement": {"margin": 0.05, "all methods": {"on_each_member's_sign": {"agree": 3, "disagree": 0}, "on_each_pair's_order": {"agree": 2, "disagree": 1}}, "PBEsol against r²SCAN": {"on_each_member's_sign": {"agree": 3, "disagree": 0}, "on_each_pair's_order": {"agree": 2, "disagree": 0, "too_close_to_tell": 1}, "mean_difference": 0.33, "mean_absolute_difference_as_percent_of_the_mean_size": 8.9, "mean_absolute_difference_in_changes_between_members_as_percent_of_their_mean_size": 45.6}, "RPBE against r²SCAN": {"on_each_member's_sign": {"agree": 3, "disagree": 0}, "on_each_pair's_order": {"agree": 2, "disagree": 0, "too_close_to_tell": 1}, "mean_difference": -0.58, "mean_absolute_difference_as_percent_of_the_mean_size": 15.6, "mean_absolute_difference_in_changes_between_members_as_percent_of_their_mean_size": 11.1}}}]}